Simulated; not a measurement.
{"material": "amorphous Al₆₉B₂₃Si₈ oxide", "family": "silicate glasses and oxynitrides", "design": {"base": "Al", "second": "B", "second_percent": 23, "third": "Si", "third_percent": 8, "fourth": null, "fourth_percent": 0, "nitrogen": 0}, "nominal_atomic_percent": {"Al": 27.17, "B": 9.06, "O": 60.63, "Si": 3.15}, "method": "One cell of this glass, which learned potentials quenched from the melt and DFT then relaxed. One cell's values scatter about the glass's. Springs kept the hot anions from pairing. So fast a quench leaves more disorder than a real glass has, and the composition may really crystallise or unmix. VASP then calculated the cells in r²SCAN+rVV10 at one k-point, without spin. A cell counts as relaxed if no force is over 0.15 eV/Å. A learned potential proposes how the ions follow a strain or a field, and directions in which it slides are pinned. That can leave one cell's modulus a fifth too high. The moduli are Voigt's averages, an upper bound. Neighbours are counted within 1.32 times the cation's usual distance to its three nearest anions, and their means are over the cations. The mean bond length averages each kind of bond's median. The formation energy is from the elements' crystals and molecules, whose runs had their own cutoff and k-meshes, with no correction. The electrons' responses are plain r²SCAN's. The spectrum is of independent electrons on a finer mesh, with the empty bands raised by HSE06's shift. Tauc's line is fitted where α is 30,000 to 200,000 per cm, and no gap is given where it ends well below the cells' lowest transitions. The index is at 633 nm, from ε∞ in a finite field, with that spectrum's dispersion.", "check_against_measurements": {"summary": "Against measurements on dense films and bulk glasses of oxides and oxynitrides, this method's mean error, and its root-mean-square error in a change, were: density 1% low and 5% (45 cases); Young's modulus 18% low and 21% (29 cases); index 1% high and 3% (34 cases); dielectric constant κ 3% low and 37% (76 cases); Tauc gap 13% low and 23% (31 cases, and 1 with no value). Over amorphous materials of all sorts, they were 1% high and 2% for 50 bond lengths, and 1% high and 13% for 53 coordination numbers. No formation energy or thermal conductivity was compared.", "properties": {"density": {"bar": "met", "least_change_taken_as_resolved": "12%"}, "Young's modulus": {"bar": "missed, with an error in a change of 21% (23% among films), against a bar of 11% and 64% for predicting no change", "least_change_taken_as_resolved": "26%"}, "refractive index": {"bar": "missed, with an error in a change of 4.1% among films, against a bar of 3.5% and 19% for predicting no change", "least_change_taken_as_resolved": "7%"}, "dielectric constant κ": {"bar": "missed, with an error in a change of 37% (45% among films), against a bar of 15% and 90% for predicting no change", "least_change_taken_as_resolved": "57%"}, "Tauc gap": {"bar": "missed, with an error in a change of 23%, against a bar of 9% and 39% for predicting no change", "least_change_taken_as_resolved": "26%"}, "mean bond length": {"bar": "missed, with an error in a change of 2.7% among films, against a bar of 2% and 22% for predicting no change", "least_change_taken_as_resolved": "4%"}, "mean coordination number": {"bar": "missed, with an error in a change of 13% (15% among films), against a bar of 10% and 69% for predicting no change", "least_change_taken_as_resolved": "17%"}}}, "atoms_in_the_cell": {"Al": 27, "B": 9, "O": 60, "Si": 3}, "density_g_per_cm3": 2.938, "youngs_modulus_gpa": 113.663, "mean_coordination": 4.205, "mean_bond_length_angstrom": 1.72, "formation_energy_ev_per_atom": -3.022, "static_dielectric_constant": 7.682, "refractive_index": 1.639, "tauc_gap_ev": 6.106, "bulk_modulus_gpa": 89.186, "shear_modulus_gpa": 44.138, "electronic_dielectric_constant": 2.651, "hse06_gap_between_levels_at_gamma_ev": 5.662, "failures": [], "structure_from_the_learned_potential": {"cubic_cell_side_angstrom": 10.189, "positions_angstrom": {"Al": [[5.835, 6.075, 1.953], [4.671, 9.152, 2.967], [5.293, 2.799, 9.877], [2.71, 8.425, 0.23], [3.536, 5.426, 0.223], [4.115, 7.262, 5.256], [6.001, 9.704, 5.942], [9.475, 8.732, 2.976], [1.243, 6.349, 4.582], [7.531, 1.19, 0.916], [0.681, 0.705, 9.706], [8.042, 4.138, 6.082], [3.838, 0.72, 8.285], [1.263, 5.51, 1.513], [3.113, 2.823, 1.84], [8.258, 3.538, 2.626], [8.721, 6.351, 0.736], [9.017, 8.848, 9.99], [3.847, 6.837, 8.257], [7.803, 1.719, 8.183], [5.384, 2.388, 6.518], [4.867, 4.203, 4.622], [0.749, 1.615, 3.562], [3.236, 3.774, 7.666], [1.486, 8.984, 4.619], [6.611, 6.421, 6.92], [1.244, 8.733, 7.655]], "B": [[7.289, 9.064, 7.925], [3.448, 5.319, 3.09], [0.608, 3.654, 5.444], [7.164, 7.794, 3.419], [5.942, 5.732, 9.65], [9.867, 2.629, 1.191], [7.314, 5.324, 4.116], [2.221, 0.005, 2.231], [5.229, 9.725, 0.371]], "O": [[7.744, 6.659, 3.943], [6.607, 4.787, 2.939], [1.355, 9.654, 6.194], [7.533, 8.582, 9.116], [5.005, 0.64, 3.211], [5.244, 4.522, 0.032], [1.722, 9.738, 1.036], [6.469, 5.564, 8.414], [10.103, 4.625, 8.48], [1.727, 2.99, 7.553], [2.751, 9.315, 3.2], [0.198, 9.292, 8.98], [0.523, 7.122, 7.243], [8.376, 4.305, 4.291], [4.962, 8.705, 4.798], [2.426, 7.487, 5.217], [4.413, 2.526, 8.324], [2.034, 5.677, 3.121], [4.811, 6.733, 9.747], [7.395, 0.167, 7.511], [4.92, 9.987, 9.273], [6.504, 5.175, 5.412], [7.093, 2.884, 7.01], [6.958, 6.103, 0.595], [2.208, 0.62, 8.783], [9.666, 3.293, 6.312], [4.316, 2.118, 0.886], [2.363, 4.207, 0.94], [0.703, 2.221, 0.458], [9.185, 7.975, 1.369], [6.829, 1.993, 9.623], [4.762, 6.79, 6.787], [0.898, 4.951, 5.488], [5.757, 2.682, 4.693], [6.344, 10.062, 1.034], [4.804, 0.675, 6.698], [4.113, 5.86, 1.925], [7.273, 1.959, 2.641], [0.297, 10.122, 3.562], [3.139, 5.243, 8.581], [6.974, 0.575, 4.986], [9.027, 0.331, 0.488], [5.94, 7.675, 2.744], [9.562, 1.903, 8.431], [8.579, 3.023, 0.873], [2.771, 8.191, 8.588], [9.261, 6.798, 9.343], [4.245, 8.978, 1.122], [7.827, 8.94, 3.454], [2.221, 1.384, 2.552], [3.693, 3.858, 3.229], [4.215, 3.764, 6.215], [0.309, 7.689, 3.963], [9.938, 2.69, 2.616], [6.802, 8.272, 6.845], [9.723, 5.287, 1.669], [2.134, 6.763, 0.565], [8.428, 5.775, 6.86], [1.209, 2.66, 4.812], [4.219, 5.828, 4.25]], "Si": [[6.262, 1.38, 3.812], [0.194, 3.172, 7.848], [9.678, 6.122, 7.935]]}}, "structure_relaxed_by_dft": {"cubic_cell_side_angstrom": 10.186, "positions_angstrom": {"Al": [[5.837, 6.078, 1.95], [4.673, 9.15, 2.96], [5.291, 2.793, 9.872], [2.704, 8.429, 0.222], [3.535, 5.426, 0.222], [4.123, 7.27, 5.252], [6.012, 9.711, 5.947], [9.482, 8.738, 2.973], [1.245, 6.352, 4.58], [7.539, 1.19, 0.918], [0.709, 0.682, 9.741], [8.038, 4.135, 6.088], [3.841, 0.714, 8.277], [1.261, 5.513, 1.516], [3.12, 2.821, 1.847], [8.254, 3.544, 2.625], [8.72, 6.341, 0.736], [9.027, 8.833, 9.992], [3.84, 6.835, 8.247], [7.787, 1.717, 8.174], [5.37, 2.392, 6.515], [4.855, 4.204, 4.627], [0.752, 1.623, 3.566], [3.227, 3.766, 7.67], [1.496, 8.987, 4.625], [6.611, 6.416, 6.912], [1.247, 8.728, 7.653]], "B": [[7.281, 9.062, 7.923], [3.452, 5.327, 3.087], [0.614, 3.659, 5.45], [7.162, 7.8, 3.425], [5.947, 5.727, 9.641], [9.86, 2.631, 1.179], [7.309, 5.322, 4.122], [2.217, 0.008, 2.236], [5.235, 9.718, 0.362]], "O": [[7.73, 6.664, 3.968], [6.616, 4.788, 2.93], [1.372, 9.656, 6.2], [7.54, 8.599, 9.119], [4.997, 0.645, 3.195], [5.237, 4.516, 0.022], [1.714, 9.739, 1.036], [6.477, 5.559, 8.404], [10.093, 4.622, 8.492], [1.719, 2.983, 7.569], [2.753, 9.313, 3.202], [0.211, 9.284, 8.987], [0.529, 7.118, 7.246], [8.374, 4.299, 4.297], [4.978, 8.71, 4.795], [2.434, 7.487, 5.212], [4.416, 2.521, 8.316], [2.035, 5.684, 3.122], [4.807, 6.732, 9.736], [7.345, 0.174, 7.497], [4.928, 9.974, 9.253], [6.494, 5.163, 5.417], [7.078, 2.883, 7.003], [6.96, 6.099, 0.592], [2.224, 0.617, 8.804], [9.662, 3.301, 6.319], [4.302, 2.107, 0.871], [2.368, 4.21, 0.953], [0.7, 2.226, 0.441], [9.191, 7.962, 1.376], [6.828, 1.99, 9.624], [4.759, 6.784, 6.785], [0.913, 4.956, 5.49], [5.746, 2.684, 4.692], [6.35, 10.06, 1.028], [4.786, 0.677, 6.681], [4.118, 5.86, 1.919], [7.262, 1.967, 2.631], [0.308, 10.122, 3.559], [3.135, 5.241, 8.578], [6.977, 0.576, 4.97], [9.039, 0.32, 0.51], [5.939, 7.679, 2.737], [9.535, 1.897, 8.428], [8.573, 3.033, 0.866], [2.766, 8.185, 8.584], [9.252, 6.804, 9.343], [4.239, 8.979, 1.114], [7.836, 8.941, 3.45], [2.219, 1.391, 2.552], [3.695, 3.858, 3.229], [4.194, 3.762, 6.213], [0.312, 7.694, 3.963], [9.928, 2.68, 2.614], [6.802, 8.26, 6.841], [9.722, 5.278, 1.675], [2.132, 6.765, 0.567], [8.43, 5.774, 6.856], [1.208, 2.656, 4.823], [4.23, 5.834, 4.247]], "Si": [[6.253, 1.385, 3.804], [0.182, 3.163, 7.861], [9.675, 6.121, 7.936]]}}, "run_times": ["melt and quench on the learned potential PET-MAD-S 1.6 (with VASP's single points, to correct its pressure), 6 runs (99 to 102 atoms): 2,463 to 5,593 s each on 4 vCPUs (AMD EPYC, Intel Xeon).", "r²SCAN+rVV10 relaxation in VASP, 6 runs (99 to 102 atoms): 237 to 796 s each on 16 vCPUs (AMD EPYC).", "r²SCAN response to a field in VASP, 4 runs (99 atoms): 304 to 1,017 s each on 16 vCPUs (AMD EPYC, Intel Xeon).", "r²SCAN+rVV10 force constants in VASP, 4 runs (99 atoms): 313 to 527 s each on 16 vCPUs (Intel Xeon).", "r²SCAN+rVV10 elastic constants in VASP, 6 runs (99 to 102 atoms): 654 to 936 s each on 16 vCPUs (AMD EPYC, Intel Xeon).", "HSE06 levels in VASP, 4 runs (99 atoms): 71 to 136 s each on 16 vCPUs (AMD EPYC, Intel Xeon).", "r²SCAN optical spectrum in VASP, 4 runs (99 atoms): 184 to 662 s each on 16 vCPUs (AMD EPYC, Intel Xeon)."]}